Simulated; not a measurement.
{"formula": "TmFe6Ga6", "space_group": "Immm", "property": "magnetic ground state among collinear orders", "method": {"name": "r²SCAN", "program": "our DFT code", "known_error": "On metals of V to Ni other than oxides and halides in our tests, it told rightly whether a magnet has a net moment or is an antiferromagnet in 82 of 96, made strong magnets' net moments 14% too large on average, and gave moments to 13 of 22 that have no magnetic order. Its competing phases and elements may have used one too. Put on one zero, their energies agreed within 0.13 meV per atom in nine of ten, but about one magnetic run in fifty ended in another state."}, "notes": ["The moments are spins alone, and a site's is that within a sphere whose radius is about 0.4 of its atom's shortest bond.", "A label such as Fe1 counts that element's sites, in the structure's order.", "The polarisation is averaged over about 0.1 eV.", "Moments that are too large can reverse the polarisation's sign, as they do in iron.", "Tm is calculated as trivalent, with its 4f electrons held in the core, so their moment and levels are left out. Its PAW file is pslibrary's, regenerated with an added f projector that was set by agreement with VASP.", "In our tests r²SCAN made most magnetic metals' net moments too large, a few by over half. A weak moment can be several times too large, and even a large one may not be real."], "caution": "Some of these results are doubtful; see the notes after them.", "structure": {"cell": {"a": 4.998, "b": 8.512, "c": 8.594}, "sites": [["Tm", "2a", 0, 0, 0], ["Fe", "4h", 0, 0.258, 0.5], ["Fe", "8k", 0.25, 0.25, 0.25], ["Ga", "4g", 0, 0.3328, 0], ["Ga", "4i", 0, 0, 0.3447], ["Ga", "4j", 0.5, 0, 0.1854]], "relaxed_in": "r²SCAN", "starting_structure": "a calculated one from the Materials Project"}, "values": {"magnetic_order_without_4f_moments": "ferromagnetic", "kind_of_order_is_decided_in_this_method": true, "net_moment_without_4f_moments_μB_per_formula_unit": 13.04, "magnetisation_without_4f_moments_T": 0.83, "site_moments_without_4f_moments_μB": {"Tm": -0.15, "Fe1": 2.44, "Fe2": 2.4, "Ga1": -0.06, "Ga2": -0.08, "Ga3": -0.08}, "spin_polarisation_at_fermi_level_percent_without_4f_moments": 51, "list_of_orders": [{"order": "parallel spins", "energy_meV_per_magnetic_atom": 0}, {"order": "spins opposed in none of the Fe1–Fe2 pairs at 2.49 Å and half of the Fe1–Fe1 pairs at 4.12 Å", "energy_meV_per_magnetic_atom": 7.7}, {"order": "spins opposed in none of the Fe1–Fe2 pairs at 2.49 Å and all of the Fe1–Fe1 pairs at 4.12 Å", "energy_meV_per_magnetic_atom": 30}, {"order": "spins opposed in all of the Fe1–Fe2 pairs at 2.49 Å and all of the Fe1–Fe1 pairs at 4.12 Å", "energy_meV_per_magnetic_atom": 299}]}, "ground_state": {"method": "r²SCAN", "program": "our DFT code", "energy_above_hull_meV_per_atom": 0}, "notes_on_the_results": {"notes": ["By their coarse meshes of k-points, the list's energies can be several meV off.", "This is the lowest state found from 13 collinear starts. The list's distances and energies, per Fe, are from rougher runs with fewer k-points, on the structure relaxed from parallel spins. With the two compared states relaxed and with the full k-points, the best other state lies 7.2 meV per Fe higher. The best other state turns over less often than the simplest orders do, as with two layers up and two down. Against parallel spins, one of the simplest lies at +27 meV per Fe with the full k-points, and any that had only a rougher run may lie lower. The list leaves out further states, from +120 up."]}}